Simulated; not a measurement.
{"formula": "BiSbSe3", "space_group": "Pnma", "property": "point defect", "of": {"defect": "Sb on Bi's site"}, "method": {"name": "DD-RSH-CAM supercell at one k-point, with the atoms held where r²SCAN+rVV10 left them after a search in PBEsol, and corrected for its size", "program": "VASP 6.6.1, with our DFT code for the band gap and the permittivities, and pydefect 0.10.1 for the correction", "known_error": "This sort of defect wasn't checked systematically, but donors' levels deeper than 0.1 eV were 0.4 eV from measured ones on average, and anion vacancies' 0.2 eV."}, "notes": ["Charges from +2 to −2 were calculated, in a supercell of 60 atoms whose images lie 11.6 Å apart. There, at one mean-value k-point, away from Γ, VASP relaxed 17 defect structures with PBEsol, and then, with r²SCAN+rVV10, the best at each charge that the defect held. A relaxation stops, often at its first step in the second functional, once it is predicted to gain under 4 meV more in the first or 8 meV in the second, and that gain is counted. One that runs out of steps may have up to 50 meV left. The size correction (after Kumagai and Oba) uses a static permittivity of 16 to 128 by axis.", "An electron that might trap itself beside it wasn't sought. Only the nearest neighbours are listed, so longer bonds may be left out.", "The remaining notes are on the crystal's structure and ground state.", "The ground state's band edges weren't searched for again with spin–orbit coupling, so its gap with that may be too wide. The ground state's two gaps alone don't show whether spin–orbit coupling has inverted the bands.", "Without spin–orbit coupling, the gap in r²SCAN+rVV10 of a compound of Pb, Bi or Po can be far wider than the real one, as it is in PbTe and Bi₂Te₃.", "With spin–orbit coupling a gap in r²SCAN+rVV10 is usually too narrow, unless the bands are inverted, so it needn't be nearer the real one than the gap without."], "structure": {"cell": {"a": 11.902, "b": 4.065, "c": 11.578}, "sites": [["Bi", "4c", 0.0098, 0.25, 0.1671], ["Sb", "4c", 0.3517, 0.25, 0.9546], ["Se", "4c", 0.0543, 0.25, 0.6293], ["Se", "4c", 0.2105, 0.25, 0.3049], ["Se", "4c", 0.3728, 0.25, 0.5556]], "relaxed_in": "r²SCAN+rVV10", "starting_structure": "a calculated one from the Materials Project"}, "values": {"host_band_gap_eV": 1.27, "stable_charges": [2, 0], "further_charges_may_be_stable": true, "transition_levels": [{"charges": "+2/0", "above_valence_band_eV": 0.35, "below_conduction_band_eV": 0.92}]}, "ground_state": {"method": "r²SCAN+rVV10", "program": "our DFT code", "energy_above_hull_meV_per_atom": 5, "magnetic_order": "none"}, "notes_on_the_results": {"notes": ["VASP then ran DD-RSH-CAM on three of the defect's structures and on the perfect cell, with the atoms held. Those are the states that were stable in r²SCAN or might become so, and the hybrid hasn't tested any other charge. The valence-band top is the perfect cell's highest level, moved by r²SCAN's step from its k-point to the true top, and the gap of 1.3 eV is DD-RSH-CAM's by our DFT code. These values leave out spin–orbit coupling, which narrows the ground state's gap by 0.29 eV. DD-RSH-CAM's share of exact exchange falls from 100% at short range to 7% at long range, which is the inverse of the crystal's electronic permittivity, and is half way between at 0.4 Å.", "As the Fermi level rises through the gap, the defect's charge goes from +2 to 0. (+2/0) lies 0.35 eV above the valence-band top and 0.92 eV below the conduction-band bottom. It takes more than one electron at once, and there the charge +1 lies at most 0.35 eV higher (which is what a free hole adds to the charge of 0), so the size of any negative U isn't known. No negative state was found to be stable in the gap (though the crossing (0/−2) lies only 0.21 eV inside the conduction band).", "Counting from the valence-band top, the study from r²SCAN+rVV10's energies, in HSE06's gap of 1.3 eV, has (+2/0) at 0.23 eV. That puts (+2/0) 1.10 eV below HSE06's conduction-band bottom.", "At a charge of 0, it has 6 Se at 2.67 to 3.27 Å, where Bi had 6 Se at 2.78 to 3.20 Å. At a charge of +2, it has 4 Se at 2.64 to 3.27 Å, where Bi had 6 Se at 2.78 to 3.20 Å (of which 2 Se are now 3.28 to 3.57 Å away), and lies 0.4 Å off the site, and one Se atom has moved 0.8 Å off its site, and two Se have formed a bond of 2.41 Å."]}, "run_times": {"this_property": ["Our DFT code, r²SCAN DFPT permittivity and Born charges with their ground state (20 atoms, 40 k-points, further k-points of its own for the field's response): 8 s on one H100 GPU.", "Our DFT code, RPA@r²SCAN dielectric matrix at one q-point with its ground state (20 atoms, 2 k-points, 2,337 empty bands, 100 eV screening cutoff): 74 s on 16 vCPUs (AMD EPYC).", "Our DFT code, DD-RSH-CAM single point (20 atoms, 32 k-points): 4.2 min on 32 vCPUs (AMD EPYC).", "Our DFT code, DD-RSH-CAM's screened stand-in single point with band energies (20 atoms, 32 k-points, bands at 3 k-points): 5.6 min on 32 vCPUs (AMD EPYC).", "Our DFT code, r²SCAN single point (20 atoms, 20 k-points): 20 s on 4 vCPUs (Intel Xeon 6975P-C).", "Our DFT code, r²SCAN single point (20 atoms, 84 k-points): 15 s on 16 vCPUs (AMD EPYC).", "Our DFT code, r²SCAN single point with band energies, 3 runs (20 atoms, 20 k-points): from 13 s (bands at 22 k-points) to 21 s (bands at 54 k-points) on 16 vCPUs (AMD EPYC), summing to 50 s.", "Our DFT code, r²SCAN single point with band energies, 3 runs (20 atoms): from 18 s (20 k-points, bands at 10 k-points) to 28 s (32 k-points, bands at 4 k-points) on 4 vCPUs, summing to 72 s.", "Our DFT code, HSE06 single point with band energies (20 atoms, 32 k-points, bands at 3 k-points): 4.4 min on 32 vCPUs (AMD EPYC).", "Our DFT code, r²SCAN DFPT Γ-point phonons, permittivity and Born charges with their ground state (20 atoms, 40 k-points, further k-points of its own for the field's response): 49 min on 4 vCPUs (AMD EPYC 7R43).", "pydefect, finite-size charge corrections, 18 runs: 2 to 5 s each on 4 vCPUs, summing to 56 s.", "Its runs, timed or not, include those on the perfect crystal, and the semilocal search for the defect's structures."]}}